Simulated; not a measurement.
{"formula": "ZrPt3", "space_group": "Pm-3m", "property": "electron–phonon coupling and superconductivity", "method": {"name": "Harmonic phonons and their coupling to the electrons by linear response in PBEsol, with spin–orbit coupling, and then the isotropic Eliashberg equations, with an assumed μ* of 0.13, the conventional value (arXiv:cond-mat/9604124), which we take at the phonons' root mean square energy", "program": "dft", "known_error": "In our tests on 11 heavy superconductors it gave 0.4 to 3.4 times the measured transition temperatures, and typically 0.8 times."}, "notes": ["The mesh of phonons stands for a supercell 12 Å wide. The electrons' smearing of 0.4 eV, with which the phonons were calculated, can hide a weak charge-density wave. For the sums over the Fermi surface, the phonons and their coupling were interpolated onto a much denser mesh.", "A transition temperature of zero means that none was found down to 0.1 K.", "It's in PBEsol since we don't run r²SCAN's linear response with spin–orbit coupling.", "The remaining notes are on the crystal's structure and ground state.", "A real form can lie above another if it is made at high pressure or temperature. DFT can also misrank two forms, as r²SCAN puts rutile above anatase, and hcp Co above bcc."], "caution": "Some of these results are doubtful; see the notes after them.", "values": {"electron_phonon_coupling_lambda": 0.06, "lambda_by_the_element_that_moves": {"Zr": 0.02, "Pt": 0.04}, "three_lowest_branches_share_of_lambda_percent": 26, "most_strongly_coupled_share_of_the_zone_that_gives_half_of_lambda_percent": 4, "superconducting_temperature_K": 0.0, "superconducting_temperature_at_other_mu_star_K": {"0.10": 0, "0.16": 0}, "superconducting_temperature_anisotropic_K": 0.0, "sommerfeld_coefficient_with_phonon_enhancement_mJ_per_K2_per_mol_of_formula_units": 1.2, "states_of_both_spins_at_fermi_level_per_eV_per_atom": 0.12, "plasma_energy_eV": 2.2, "root_mean_square_fermi_speed_1e6_m_per_s": 0.5, "coupling_weighted_logarithmic_mean_phonon_energy_meV": 14, "coupling_weighted_root_mean_square_phonon_energy_meV": 18, "lambda_times_mean_square_phonon_energy_meV2": 17, "phonon_energy_below_which_half_of_lambda_lies_meV": 17, "highest_phonon_energy_meV": 28}, "structure": {"cell": {"a": 4.022}, "sites": [["Zr", "1a", 0, 0, 0], ["Pt", "3c", 0, 0.5, 0.5]], "relaxed_in": "r²SCAN", "starting_structure": "a measured one from the Crystallography Open Database"}, "ground_state": {"method": "r²SCAN", "program": "dft", "energy_above_hull_meV_per_atom": 14, "magnetic_order": "none"}, "notes_on_the_results": {"notes": ["The values aren't for the structure given, but for the one to which it relaxes again in PBEsol without spin–orbit coupling, where its volume is 1.9% smaller.", "With an eighth of the points on the mesh for the Fermi surface, λ comes out 1% higher. The full mesh's density of states is within 3% of the converged one. The phonons' own mesh wasn't refined. The phonons were calculated directly at none of the wavevectors that would double the primitive cell, so an instability there could be missed.", "The remaining notes are on the crystal's structure and ground state.", "The crystal lies 14 meV per atom above another structure of this formula, one from the Materials Project in space group P6_3/mmc."]}, "run_times": {"this_property": ["PBEsol single point (4 atoms, 128 k-points): 2 s on 4 vCPUs (AMD EPYC).", "PBEsol relaxation, 2 runs (4 atoms): 4 s (9×9×9 k-mesh, 5 steps) and 7 s (3,456 k-points, 4 steps) on 4 vCPUs (AMD EPYC).", "PBEsol+SOC DFPT electron–phonon coupling with its ground state, Boltzmann resistivity and Eliashberg equations (4 atoms, 9×9×9 k-mesh, 3×3×3 q-mesh, 24×24×24 fine k- and q-mesh): 8.0 min on 60 vCPUs (AMD EPYC).", "Together these used 8.0 vCPU-hours."]}}